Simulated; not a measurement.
{"material": "β-Al₀.₂₅Ga₁.₇₅O₃/β-Al₁.₂₅In₀.₅Ga₀.₂₅O₃ on β-Al₀.₂₅Ga₁.₇₅O₃(010)", "family": "junctions of β-Ga₂O₃'s alloys", "design": {"substrate": "beta-Al0.25Ga1.75O3", "face": "010", "first": "beta-Al0.25Ga1.75O3", "second": "beta-Al1.25In0.5Ga0.25O3"}, "junction": "β-Al₀.₂₅Ga₁.₇₅O₃/β-Al₁.₂₅In₀.₅Ga₀.₂₅O₃ on β-Al₀.₂₅Ga₁.₇₅O₃(010)", "structure": "β-gallia", "substrate": "β-Al₀.₂₅Ga₁.₇₅O₃", "face": "(010)", "method": {"program": "dft", "version": "0.2.0 for most permittivities and relaxations of superlattices", "settings": "PAW at 520 eV. Each layer is relaxed in r²SCAN as a strained bulk crystal. Its band edges are those of a dielectric-dependent hybrid, which is PBE0 with its share of exact exchange set once to the inverse of the layer's electronic permittivity in r²SCAN. r²SCAN adds the shifts from a finer k-mesh and from spin–orbit coupling. The potentials at the atoms of an r²SCAN superlattice line up the two layers, whose middles are held while the interfaces relax, and the barriers are the mean of its two interfaces'."}, "check_against_measurements": {"summary": "The barrier for electrons was compared with 10 measured junctions of β-(Al,Ga)₂O₃ on β-Ga₂O₃ (Bhuiyan et al., 2020, 2021 and 2023; Wakabayashi et al., 2018), each a valence offset from photoemission plus measured gaps, with up to 52% Al, which was rounded to eighths. Its mean error was 0.07 eV in a value and 0.12 eV in a change between two junctions, but nine of the ten come from one laboratory and are uncertain by 0.15 to 0.2 eV, and four are on (100), which isn't offered here since its calculated value depends by up to 0.2 eV on where the alloy's cell is cut. The barrier for holes, on which the type of alignment rests, failed its check, and the face's effect, alloys with In or more Al, other substrates and the gaps are unchecked.", "properties": {"barrier for electrons": {"bar": "met", "least_change_taken_as_resolved": "0.2 eV"}}, "failed": {"barrier for holes": "an error in a change of 0.133 eV, against a bar of 0.06 and 0.125 for predicting no change"}}, "warnings": "An alloy is one small ordered cell, the interfaces are undoped, and the atoms don't vibrate. Whether a layer could be grown, or would relax its strain, separate or take another structure, is untested.", "definitions": "The barrier for electrons is the second layer's conduction edge less the first's, and that for holes is the first's valence edge less the second's. Of the four methods, the last is the result, and the only one that the check against measurements speaks of. The substrate only sets the lattice in the plane. Strain is positive under tension, against a lattice that in an alloy is interpolated linearly between calculated ones.", "barriers_from_the_first_layer_into_the_second_eV": {"r²SCAN": {"electrons": 0.15, "holes": -0.058}, "HSE06": {"electrons": 0.06, "holes": -0.037}, "dielectric-dependent hybrid": {"electrons": 0.15, "holes": 0.154}, "that hybrid with spin–orbit coupling": {"electrons": 0.15, "holes": 0.155}}, "calculated_alignment": "straddling (type I)", "layers": [{"material": "β-Al₀.₂₅Ga₁.₇₅O₃", "is_an_ordered_model_of_an_alloy": true, "strains_along_the_cell_vectors_in_the_plane_percent": [0.0, 0.0], "principal_strains_in_the_plane_percent": [0.0, 0.0], "strain_along_the_growth_percent": -0.18, "mean_bonds_A": {"Al–O": 1.942, "Ga–O": 1.993, "Ga–O in tetrahedra": 1.843}, "electronic_permittivity_r2scan": 3.66, "share_of_exact_exchange": 0.273, "orbitals_of_the_edges_r2scan": {"valence": {"O 2p": 0.985, "Ga 4p": 0.005, "Ga 3d": 0.006}, "conduction": {"O 2s": 0.314, "O 2p": 0.026, "Al 3s": 0.039, "Ga 4s": 0.607, "Ga 4p": 0.013}}, "gap_eV": {"r²SCAN": 3.211, "HSE06": 4.351, "dielectric-dependent hybrid": 5.309, "that hybrid with spin–orbit coupling": 5.31}, "structure_before_relaxing_A": {"symbols": ["O", "O", "O", "O", "O", "O", "O", "O", "O", "O", "O", "O", "Al", "Ga", "Ga", "Ga", "Ga", "Ga", "Ga", "Ga"], "cell": [[5.785, 0.0, 0.0], [-2.9179, 11.843862, 0.0], [0.0, 0.0, 3.023]], "positions": [[0.154896, 1.954237, 0.0], [2.752158, 2.048988, 0.0], [0.039466, 5.874555, 0.0], [2.827633, 5.969306, 0.0], [0.114941, 9.794874, 0.0], [2.712203, 9.889625, 0.0], [4.286583, 0.047375, 1.5115], [1.573892, 3.872943, 1.5115], [4.171153, 3.967694, 1.5115], [-1.304054, 7.876168, 1.5115], [1.293208, 7.970919, 1.5115], [-1.419484, 11.796486, 1.5115], [2.976424, 4.026913, 0.0], [-0.109324, 7.816949, 0.0], [1.349626, 1.895018, 1.5115], [1.517474, 9.948844, 1.5115], [4.336464, 1.065948, 0.0], [-1.469364, 10.777914, 0.0], [-0.010414, 4.855983, 1.5115], [2.877514, 6.987878, 1.5115]]}, "structure_after_relaxing_A": {"symbols": ["O", "O", "O", "O", "O", "O", "O", "O", "O", "O", "O", "O", "Al", "Ga", "Ga", "Ga", "Ga", "Ga", "Ga", "Ga"], "cell": [[5.785, 0.0, 0.0], [-2.9179, 11.843862, 0.0], [0.0, 0.0, 3.017484]], "positions": [[0.157082, 1.990999, 0.0], [2.77587, 2.116999, 0.0], [0.026928, 5.853687, 0.0], [2.831387, 5.894978, 0.0], [0.114387, 9.785463, 0.0], [2.722528, 9.902598, 0.0], [4.29579, 0.057468, 1.508742], [1.608932, 3.893944, 1.508742], [4.114843, 3.992403, 1.508742], [-1.323788, 7.848258, 1.508742], [1.297678, 7.954128, 1.508742], [-1.413045, 11.827394, 1.508742], [2.962351, 4.040322, 0.0], [-0.109235, 7.778723, 0.0], [1.374997, 1.91109, 1.508742], [1.513877, 9.958215, 1.508742], [4.33982, 1.100389, 0.0], [-1.459147, 10.781283, 0.0], [-0.02691, 4.808947, 1.508742], [2.86665, 6.941329, 1.508742]]}}, {"material": "β-Al₁.₂₅In₀.₅Ga₀.₂₅O₃", "is_an_ordered_model_of_an_alloy": true, "strains_along_the_cell_vectors_in_the_plane_percent": [-0.19, -1.14], "principal_strains_in_the_plane_percent": [-1.74, 0.06], "strain_along_the_growth_percent": 1.04, "mean_bonds_A": {"In–O": 2.131, "Al–O": 1.969, "Al–O in tetrahedra": 1.78, "Ga–O in tetrahedra": 1.821}, "electronic_permittivity_r2scan": 3.33, "share_of_exact_exchange": 0.301, "orbitals_of_the_edges_r2scan": {"valence": {"O 2p": 0.969, "Al 3p": 0.019}, "conduction": {"O 2s": 0.274, "O 2p": 0.116, "In 5s": 0.255, "In 5p": 0.022, "Al 3s": 0.175, "Al 3p": 0.01, "Ga 4s": 0.146}}, "gap_eV": {"r²SCAN": 3.302, "HSE06": 4.373, "dielectric-dependent hybrid": 5.613, "that hybrid with spin–orbit coupling": 5.615}, "structure_before_relaxing_A": {"symbols": ["O", "O", "O", "O", "O", "O", "O", "O", "O", "O", "O", "O", "In", "In", "Al", "Al", "Al", "Al", "Al", "Ga"], "cell": [[5.785, 0.0, 0.0], [-2.9179, 11.843862, 0.0], [0.0, 0.0, 3.067553]], "positions": [[0.154896, 1.954237, 0.0], [2.752158, 2.048988, 0.0], [0.039466, 5.874555, 0.0], [2.827633, 5.969306, 0.0], [0.114941, 9.794874, 0.0], [2.712203, 9.889625, 0.0], [4.286583, 0.047375, 1.533776], [1.573892, 3.872943, 1.533776], [4.171153, 3.967694, 1.533776], [-1.304054, 7.876168, 1.533776], [1.293208, 7.970919, 1.533776], [-1.419484, 11.796486, 1.533776], [2.976424, 4.026913, 0.0], [-0.109324, 7.816949, 0.0], [1.349626, 1.895018, 1.533776], [1.517474, 9.948844, 1.533776], [4.336464, 1.065948, 0.0], [-1.469364, 10.777914, 0.0], [-0.010414, 4.855983, 1.533776], [2.877514, 6.987878, 1.533776]]}, "structure_after_relaxing_A": {"symbols": ["O", "O", "O", "O", "O", "O", "O", "O", "O", "O", "O", "O", "In", "In", "Al", "Al", "Al", "Al", "Al", "Ga"], "cell": [[5.785, 0.0, 0.0], [-2.9179, 11.843862, 0.0], [0.0, 0.0, 3.083709]], "positions": [[0.149365, 1.73987, 0.0], [2.71035, 1.821409, 0.0], [0.073415, 5.673345, 0.0], [2.793862, 6.089504, 0.0], [0.153889, 10.025503, 0.0], [2.704741, 10.107291, 0.0], [4.304546, 0.120153, 1.541855], [1.412589, 3.669518, 1.541855], [4.306079, 3.905581, 1.541855], [-1.394428, 8.01716, 1.541855], [1.420587, 8.1993, 1.541855], [-1.44729, 11.73103, 1.541855], [2.925958, 3.957253, 0.0], [-0.034844, 7.849361, 0.0], [1.280389, 1.713695, 1.541855], [1.563097, 10.141791, 1.541855], [4.320171, 0.990952, 0.0], [-1.45946, 10.846491, -0.0], [0.015194, 4.758707, 1.541855], [2.872785, 7.080703, 1.541855]]}}], "superlattice": {"thicknesses_A": {"β-Al₀.₂₅Ga₁.₇₅O₃": 10.6, "β-Al₁.₂₅In₀.₅Ga₀.₂₅O₃": 10.8}, "atoms_held": [2, 5, 9, 12, 16, 19, 22, 25, 29, 32, 36, 39, 44, 47, 50, 53, 58, 61, 64, 67, 71, 74, 78, 81, 85, 88, 93, 96, 100, 103, 107, 110, 113, 116, 121, 124, 127, 130, 135, 138], "structure_before_relaxing_A": {"symbols": ["O", "O", "O", "O", "O", "O", "O", "O", "O", "O", "O", "O", "O", "O", "O", "O", "O", "O", "O", "O", "O", "O", "O", "O", "O", "O", "O", "O", "O", "O", "O", "O", "O", "O", "O", "O", "O", "O", "O", "O", "O", "O", "Al", "Al", "Al", "Al", "Ga", "Ga", "Ga", "Ga", "Ga", "Ga", "Ga", "Ga", "Ga", "Ga", "Ga", "Ga", "Ga", "Ga", "Ga", "Ga", "Ga", "Ga", "Ga", "Ga", "Ga", "Ga", "Ga", "Ga", "O", "O", "O", "O", "O", "O", "O", "O", "O", "O", "O", "O", "O", "O", "O", "O", "O", "O", "O", "O", "O", "O", "O", "O", "O", "O", "O", "O", "O", "O", "O", "O", "O", "O", "O", "O", "O", "O", "O", "O", "O", "O", "In", "In", "In", "In", "In", "In", "In", "Al", "Al", "Al", "Al", "Al", "Al", "Al", "Al", "Al", "Al", "Al", "Al", "Al", "Al", "Al", "Al", "Al", "Al", "Ga", "Ga", "Ga"], "cell": [[5.785, 0.0, 0.0], [-2.9179, 11.843862, 0.0], [0.0, 0.0, 21.354176]], "positions": [[0.157082, 1.990999, 0.0], [0.157082, 1.990999, 3.017484], [0.157082, 1.990999, 6.034968], [0.157082, 1.990999, 9.052452], [2.77587, 2.116999, 3.017484], [2.77587, 2.116999, 6.034968], [2.77587, 2.116999, 9.052452], [0.026928, 5.853687, 0.0], [0.026928, 5.853687, 3.017484], [0.026928, 5.853687, 6.034968], [0.026928, 5.853687, 9.052452], [2.831387, 5.894978, 3.017484], [2.831387, 5.894978, 6.034968], [2.831387, 5.894978, 9.052452], [0.114387, 9.785463, 0.0], [0.114387, 9.785463, 3.017484], [0.114387, 9.785463, 6.034968], [0.114387, 9.785463, 9.052452], [2.722528, 9.902598, 3.017484], [2.722528, 9.902598, 6.034968], [2.722528, 9.902598, 9.052452], [4.29579, 0.057468, 1.508742], [4.29579, 0.057468, 4.526226], [4.29579, 0.057468, 7.54371], [1.608932, 3.893944, 1.508742], [1.608932, 3.893944, 4.526226], [1.608932, 3.893944, 7.54371], [1.608932, 3.893944, 10.561194], [4.114843, 3.992403, 1.508742], [4.114843, 3.992403, 4.526226], [4.114843, 3.992403, 7.54371], [-1.323788, 7.848258, 1.508742], [-1.323788, 7.848258, 4.526226], [-1.323788, 7.848258, 7.54371], [-1.323788, 7.848258, 10.561194], [1.297678, 7.954128, 1.508742], [1.297678, 7.954128, 4.526226], [1.297678, 7.954128, 7.54371], [-1.413045, 11.827394, 1.508742], [-1.413045, 11.827394, 4.526226], [-1.413045, 11.827394, 7.54371], [-1.413045, 11.827394, 10.561194], [2.962351, 4.040322, 0.0], [2.962351, 4.040322, 3.017484], [2.962351, 4.040322, 6.034968], [2.962351, 4.040322, 9.052452], [-0.109235, 7.778723, 3.017484], [-0.109235, 7.778723, 6.034968], [-0.109235, 7.778723, 9.052452], [1.374997, 1.91109, 1.508742], [1.374997, 1.91109, 4.526226], [1.374997, 1.91109, 7.54371], [1.513877, 9.958215, 1.508742], [1.513877, 9.958215, 4.526226], [1.513877, 9.958215, 7.54371], [1.513877, 9.958215, 10.561194], [4.33982, 1.100389, 0.0], [4.33982, 1.100389, 3.017484], [4.33982, 1.100389, 6.034968], [4.33982, 1.100389, 9.052452], [-1.459147, 10.781283, 3.017484], [-1.459147, 10.781283, 6.034968], [-1.459147, 10.781283, 9.052452], [-0.02691, 4.808947, 1.508742], [-0.02691, 4.808947, 4.526226], [-0.02691, 4.808947, 7.54371], [2.86665, 6.941329, 1.508742], [2.86665, 6.941329, 4.526226], [2.86665, 6.941329, 7.54371], [2.86665, 6.941329, 10.561194], [0.149365, 1.73987, 12.103048], [0.149365, 1.73987, 15.186757], [0.149365, 1.73987, 18.270466], [2.71035, 1.821409, 12.103048], [2.71035, 1.821409, 15.186757], [2.71035, 1.821409, 18.270466], [2.71035, 1.821409, -0.0], [0.073415, 5.673345, 12.103048], [0.073415, 5.673345, 15.186757], [0.073415, 5.673345, 18.270466], [2.793862, 6.089504, 12.103048], [2.793862, 6.089504, 15.186757], [2.793862, 6.089504, 18.270466], [2.793862, 6.089504, -0.0], [0.153889, 10.025503, 12.103048], [0.153889, 10.025503, 15.186757], [0.153889, 10.025503, 18.270466], [2.704741, 10.107291, 12.103048], [2.704741, 10.107291, 15.186757], [2.704741, 10.107291, 18.270466], [2.704741, 10.107291, -0.0], [4.304546, 0.120153, 10.561194], [4.304546, 0.120153, 13.644903], [4.304546, 0.120153, 16.728612], [4.304546, 0.120153, 19.812321], [1.412589, 3.669518, 13.644903], [1.412589, 3.669518, 16.728612], [1.412589, 3.669518, 19.812321], [4.306079, 3.905581, 10.561194], [4.306079, 3.905581, 13.644903], [4.306079, 3.905581, 16.728612], [4.306079, 3.905581, 19.812321], [-1.394428, 8.01716, 13.644903], [-1.394428, 8.01716, 16.728612], [-1.394428, 8.01716, 19.812321], [1.420587, 8.1993, 10.561194], [1.420587, 8.1993, 13.644903], [1.420587, 8.1993, 16.728612], [1.420587, 8.1993, 19.812321], [-1.44729, 11.73103, 13.644903], [-1.44729, 11.73103, 16.728612], [-1.44729, 11.73103, 19.812321], [2.925958, 3.957253, 12.103048], [2.925958, 3.957253, 15.186757], [2.925958, 3.957253, 18.270466], [-0.034844, 7.849361, 12.103048], [-0.034844, 7.849361, 15.186757], [-0.034844, 7.849361, 18.270466], [-0.034844, 7.849361, -0.0], [1.280389, 1.713695, 10.561194], [1.280389, 1.713695, 13.644903], [1.280389, 1.713695, 16.728612], [1.280389, 1.713695, 19.812321], [1.563097, 10.141791, 13.644903], [1.563097, 10.141791, 16.728612], [1.563097, 10.141791, 19.812321], [4.320171, 0.990952, 12.103048], [4.320171, 0.990952, 15.186757], [4.320171, 0.990952, 18.270466], [-1.45946, 10.846491, 12.103048], [-1.45946, 10.846491, 15.186757], [-1.45946, 10.846491, 18.270466], [-1.45946, 10.846491, -0.0], [0.015194, 4.758707, 10.561194], [0.015194, 4.758707, 13.644903], [0.015194, 4.758707, 16.728612], [0.015194, 4.758707, 19.812321], [2.872785, 7.080703, 13.644903], [2.872785, 7.080703, 16.728612], [2.872785, 7.080703, 19.812321]]}, "structure_after_relaxing_A": {"symbols": ["O", "O", "O", "O", "O", "O", "O", "O", "O", "O", "O", "O", "O", "O", "O", "O", "O", "O", "O", "O", "O", "O", "O", "O", "O", "O", "O", "O", "O", "O", "O", "O", "O", "O", "O", "O", "O", "O", "O", "O", "O", "O", "Al", "Al", "Al", "Al", "Ga", "Ga", "Ga", "Ga", "Ga", "Ga", "Ga", "Ga", "Ga", "Ga", "Ga", "Ga", "Ga", "Ga", "Ga", "Ga", "Ga", "Ga", "Ga", "Ga", "Ga", "Ga", "Ga", "Ga", "O", "O", "O", "O", "O", "O", "O", "O", "O", "O", "O", "O", "O", "O", "O", "O", "O", "O", "O", "O", "O", "O", "O", "O", "O", "O", "O", "O", "O", "O", "O", "O", "O", "O", "O", "O", "O", "O", "O", "O", "O", "O", "In", "In", "In", "In", "In", "In", "In", "Al", "Al", "Al", "Al", "Al", "Al", "Al", "Al", "Al", "Al", "Al", "Al", "Al", "Al", "Al", "Al", "Al", "Al", "Ga", "Ga", "Ga"], "cell": [[5.785, 0.0, 0.0], [-2.9179, 11.843862, 0.0], [0.0, 0.0, 21.354176]], "positions": [[0.195463, 1.880185, -0.099423], [0.170684, 1.975946, 2.991833], [0.157082, 1.990999, 6.034968], [0.209019, 1.880102, 9.127582], [2.769847, 2.100407, 3.012666], [2.77587, 2.116999, 6.034968], [2.756797, 2.078518, 9.098552], [0.050866, 5.72501, -0.090611], [0.024856, 5.842698, 2.988371], [0.026928, 5.853687, 6.034968], [0.055051, 5.853715, 9.122947], [2.802765, 5.857888, 3.040219], [2.831387, 5.894978, 6.034968], [2.807683, 5.86993, 9.043513], [0.128912, 9.980327, -0.077472], [0.12395, 9.801186, 3.011561], [0.114387, 9.785463, 6.034968], [0.126369, 9.826114, 9.044174], [2.718341, 9.960514, 3.006705], [2.722528, 9.902598, 6.034968], [2.717691, 9.969243, 9.077783], [4.296397, 0.10143, 1.485397], [4.29579, 0.057468, 4.526226], [4.299967, 0.082203, 7.557656], [1.601979, 3.852533, 1.491205], [1.608932, 3.893944, 4.526226], [1.600827, 3.881152, 7.545225], [1.488953, 3.783335, 10.463277], [4.097256, 3.971755, 1.528738], [4.114843, 3.992403, 4.526226], [4.124301, 3.990967, 7.516323], [-1.406584, 7.874288, 1.652581], [-1.323788, 7.848258, 4.526226], [-1.32208, 7.830428, 7.524852], [-1.3621, 7.923585, 10.412345], [1.357352, 8.009327, 1.583595], [1.297678, 7.954128, 4.526226], [1.306574, 7.960785, 7.537972], [-1.415928, 11.780924, 1.430059], [-1.413045, 11.827394, 4.526226], [-1.404048, 11.817351, 7.548133], [-1.424108, 11.804079, 10.645251], [2.936907, 3.981672, 0.04266], [2.9532, 4.008672, 3.035896], [2.962351, 4.040322, 6.034968], [2.951951, 3.993646, 8.989186], [-0.0978, 7.796696, 3.058306], [-0.109235, 7.778723, 6.034968], [-0.080802, 7.817758, 8.994626], [1.363532, 1.855866, 1.457705], [1.374997, 1.91109, 4.526226], [1.361758, 1.884188, 7.567134], [1.568552, 10.033425, 1.458208], [1.513877, 9.958215, 4.526226], [1.519491, 9.995925, 7.560019], [1.554772, 10.052742, 10.625906], [4.335015, 1.081167, -0.070833], [4.344073, 1.101218, 3.014943], [4.33982, 1.100389, 6.034968], [4.342264, 1.099284, 9.092655], [-1.443148, 10.798644, 2.991913], [-1.459147, 10.781283, 6.034968], [-1.446854, 10.814175, 9.094337], [-0.035353, 4.766816, 1.486866], [-0.02691, 4.808947, 4.526226], [-0.02578, 4.834725, 7.572374], [2.847565, 6.898143, 1.543953], [2.86665, 6.941329, 4.526226], [2.866367, 6.934012, 7.53936], [2.87195, 6.998487, 10.486858], [0.156283, 1.819679, 12.120927], [0.149365, 1.73987, 15.186757], [0.149305, 1.798224, 18.265686], [2.73081, 1.88099, 12.0951], [2.71035, 1.821409, 15.186757], [2.722456, 1.852079, 18.274866], [2.748212, 2.061716, -0.070635], [0.034469, 5.620875, 12.108372], [0.073415, 5.673345, 15.186757], [0.01235, 5.622144, 18.284412], [2.806568, 6.117371, 12.100323], [2.793862, 6.089504, 15.186757], [2.750353, 6.083144, 18.253574], [2.805899, 5.893551, -0.01393], [0.131314, 9.974189, 12.148461], [0.153889, 10.025503, 15.186757], [0.150821, 9.997905, 18.270014], [2.747346, 10.047983, 12.17949], [2.704741, 10.107291, 15.186757], [2.715396, 10.097745, 18.250475], [2.744477, 10.053058, -0.103624], [4.297925, 0.111813, 10.637953], [4.308106, 0.115959, 13.644236], [4.304546, 0.120153, 16.728612], [4.304279, 0.082704, 19.742829], [1.436656, 3.683445, 13.636172], [1.412589, 3.669518, 16.728612], [1.483523, 3.751985, 19.898829], [4.228553, 3.98768, 10.352742], [4.301626, 3.882641, 13.628702], [4.306079, 3.905581, 16.728612], [4.192616, 3.960013, 20.012587], [-1.384352, 7.999169, 13.629983], [-1.394428, 8.01716, 16.728612], [-1.445913, 7.959068, 19.815299], [1.349346, 8.04228, 10.473899], [1.394676, 8.181244, 13.628568], [1.420587, 8.1993, 16.728612], [1.401771, 8.145003, 19.824358], [-1.437968, 11.762035, 13.658367], [-1.44729, 11.73103, 16.728612], [-1.424652, 11.790232, 19.779373], [2.968307, 4.017569, 12.035655], [2.925958, 3.957253, 15.186757], [2.952826, 3.988233, 18.318704], [-0.075557, 7.783371, 12.045253], [-0.034844, 7.849361, 15.186757], [-0.052126, 7.802501, 18.290271], [-0.109617, 7.825026, 0.033924], [1.351128, 1.820238, 10.622592], [1.294075, 1.753112, 13.664932], [1.280389, 1.713695, 16.728612], [1.347468, 1.800282, 19.76568], [1.546448, 10.116598, 13.668919], [1.563097, 10.141791, 16.728612], [1.553743, 10.090066, 19.757628], [4.338386, 1.038246, 12.139501], [4.320171, 0.990952, 15.186757], [4.333391, 1.013356, 18.249021], [-1.447951, 10.848982, 12.146026], [-1.45946, 10.846491, 15.186757], [-1.451592, 10.840469, 18.264509], [-1.45266, 10.851241, -0.079253], [-0.000602, 4.776359, 10.530807], [0.015381, 4.73902, 13.654434], [0.015194, 4.758707, 16.728612], [-0.021597, 4.711477, 19.83259], [2.863935, 7.091951, 13.646402], [2.872785, 7.080703, 16.728612], [2.8339, 6.984153, 19.853229]]}}, "run_times": ["r²SCAN relaxation of a strained layer in the DFT code, 2 runs (20 atoms): 49 to 87 s each on 16 vCPUs (AMD EPYC, Intel Xeon).", "r²SCAN bands and permittivity of a strained layer in the DFT code, 2 runs (20 atoms): 68 to 200 s each on 16 vCPUs (AMD EPYC, Intel Xeon).", "r²SCAN, HSE06, dielectric-dependent hybrid and spin–orbit levels of a strained layer in the DFT code, 2 runs (20 atoms): 144 to 151 s each on 16 vCPUs (AMD EPYC).", "r²SCAN relaxation of the superlattice (140 atoms): 111 s on 16 vCPUs (AMD EPYC)."]}